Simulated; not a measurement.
{"formula": "CaCd2P2", "space_group": "P-3m1", "property": "spin–orbit splittings at the band edges", "method": {"name": "r²SCAN with spin–orbit coupling", "program": "dft", "known_error": "In our tests on 11 semiconductors with no atom heavier than tellurium, r²SCAN's split-off energies were typically 5% under the measured ones (in Carrier and Wei, arXiv:cond-mat/0403409), while its gaps are usually too narrow, and its spin splittings have had only one test against measurement (Sakano et al., arXiv:1205.3005)."}, "notes": ["The bands, and so the gap, were made self-consistent with spin–orbit coupling, with no atom moved.", "The crystal has an inversion, which with time reversal keeps every level twofold, so no band's spins are split.", "The remaining notes are on the crystal's structure and ground state.", "The gap in r²SCAN is typically 20 to 30% too narrow, by our tests."], "values": {"r²SCAN_gap_without_the_coupling_eV": 1.34, "r²SCAN_gap_with_the_coupling_eV": 1.32, "valence_top_at": "Γ", "conduction_bottom_at": "Γ", "valence_spin_splitting_meV": 0, "valence_spin_splitting_coefficient_α_eV_Å": 0, "conduction_spin_splitting_meV": 0, "conduction_spin_splitting_coefficient_α_eV_Å": 0}, "measured": ["The measured band gap is 1.58 eV, a direct gap, at 298 K, by photoluminescence, on a pressed powder, taken here to be of the form with space group P-3m1 (Pike et al., Chemistry of Materials, 2025).", "A measured gap includes the effects of vibrations and of spin–orbit coupling, which usually narrow it, and an optical one is lower again by the exciton's binding. Where the gap is indirect, a value that isn't said to be direct or indirect may be the lowest direct gap.", "Measured: band gap 1.58 eV (powder, photoluminescence)."], "structure": {"cell": {"a": 4.288, "c": 7.043}, "sites": [["Ca", "1a", 0, 0, 0], ["Cd", "2d", "1/3", "2/3", 0.3617], ["P", "2d", "1/3", "2/3", 0.7592]], "relaxed_in": "r²SCAN", "starting_structure": "a measured one from the Crystallography Open Database"}, "ground_state": {"method": "r²SCAN", "program": "dft", "energy_above_hull_meV_per_atom": 0, "magnetic_order": "none"}, "notes_on_the_results": {"notes": ["Without the coupling, the valence edge at Γ has three levels within 70 meV. With it, the second pair of levels there lies 23 meV lower than the first, and the third 93 meV lower. The closest fit to one threefold level has a split-off energy of 46 meV. That doesn't count as a value, since unrelated levels can fit so small an energy by chance.", "Without the coupling, the conduction edge isn't a threefold level that lies clear of the other bands, so it gets no split-off energy."]}, "run_times": {"this_property": ["r²SCAN+SOC single point with band energies (5 atoms, 108 k-points, with a search for the band edges over many further k-points): 8 s on 16 vCPUs (AMD EPYC)."]}}